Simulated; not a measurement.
{"formula": "Na4Zr2Si3O12", "space_group": "R-3c", "property": "lattice thermal conductivity", "of": {"temperature_K": 300}, "method": {"name": "the phonons' Boltzmann equation with three-phonon, four-phonon and isotope scattering, and wave-like tunnelling between branches, on forces from r²SCAN", "program": "The DFT code, phono3py 4.13 and FourPhonon 1.3, with our own scripts for the force constants", "known_error": "In our tests near 300 K, some in PBEsol, crystals that were too anharmonic for this method or had imaginary modes came out at 0.3 to 4 times the measured value."}, "notes": ["An element's sites are numbered in the order in which the structure lists them.", "Wavevectors q are in the reciprocal axes of the conventional cell.", "The remaining notes are on the crystal's structure and ground state.", "A measured crystal that otherwise matches it is reported with a distortion to a lower symmetry, which the calculated one lacks.", "The gap in r²SCAN is typically 20 to 30% too narrow, by our tests."], "caution": "Some of these results are doubtful; see the notes after them.", "values": {"conductivity_W_per_m_K": null}, "structure": {"cell": {"a": 9.225, "c": 21.987}, "sites": [["Na", "6b", 0, 0, 0], ["Na", "18e", 0.3675, 0, 0.25], ["Zr", "12c", 0, 0, 0.146], ["Si", "18e", 0.7022, 0, 0.25], ["O", "36f", 0.012, 0.2003, 0.6902], ["O", "36f", 0.0176, 0.1844, 0.417]], "relaxed_in": "r²SCAN", "starting_structure": "a measured one from the Crystallography Open Database"}, "ground_state": {"method": "r²SCAN", "program": "dft", "energy_above_hull_meV_per_atom": 2, "magnetic_order": "none"}, "notes_on_the_results": {"notes": ["The conductivity isn't settled, since at 300 K the calculated widths of its phonons are on average 19.3% of their frequencies, counting none as over 100%, and we trust this perturbation theory only up to 8%. Without four-phonon scattering, whose calculated rates are unsure once they are so high, the mean width would be 9.7%. The fitted force constants give no imaginary phonon.", "The solution itself came to 0.95 W/(m K), as a mean over directions. That and the figures below may be far off, and count as no values. In our tests, crystals that were too anharmonic mostly came out at 0.4 to 0.9 times their measured conductivities, but CuI at 4 times. The force constants were fitted to the forces in 34 randomly displaced supercells, with Born charges found by perturbation theory with r²SCAN.", "By direction, the solution came to 0.98 W/(m K) in the plane of a and b, and 0.89 along c.", "The heat capacity is 2.35 MJ/(m³ K). In displacements as large as classical thermal motion's, the cubic forces are 15% of the harmonic ones. The strongest bonds set that figure, which says little of a loosely held atom. Over all the modes, most of which carry little heat, the phonons' widths are on average 19.3% of their frequencies, and would be 9.7% without four-phonon scattering. Four-phonon collisions make 28% of the scattering of those that carry the heat.", "Half of the heat is carried by phonons below 145 cm⁻¹, and nine tenths below 508, in a spectrum that reaches 1102 and whose widest gap runs from 618 to 890. Half is carried by free paths of over 0.49 nm, in modes that hold 5.5% of the heat capacity. Half is carried by phonons that are faster than 1.5 km/s, and half by those that live longer than 0.37 ps. These medians follow whichever modes still carry the heat, so more scattering can raise them.", "By frequency, in steps of 100 cm⁻¹ from zero, the shares of the heat are 38, 23, 14, 8, 5 and 6%, with 5% above 600. By branch, counted from the lowest at each wavevector, the first 6 carry 8, 11, 1, 0, 1 and 1%, and the other 120 together 78%.", "These are the 8 modes with the largest shares of the heat on this mesh of 225 wavevectors, each with its number of equivalent wavevectors, its frequency, speed and lifetime, and their joint share: branch 2 at q = (1/5, 0, 0), ×6, 37 cm⁻¹, 4.3 km/s, 1.7 ps, 6.4%; branch 9 at q = (0, 1/5, 1/3), ×6, 73 cm⁻¹, 6.3 km/s, 0.92 ps, 6.1%; branch 1 at q = (0, 1/5, 1/3), ×6, 36 cm⁻¹, 3.5 km/s, 1.6 ps, 3.3%; branch 1 at q = (1/5, 0, 0), ×6, 34 cm⁻¹, 3.8 km/s, 0.83 ps, 2.5%; branch 2 at q = (0, 1/5, 1/3), ×6, 40 cm⁻¹, 3.6 km/s, 0.98 ps, 2.1%; branch 2 at q = (1/5, 0, 1/3), ×6, 44 cm⁻¹, 3.8 km/s, 0.78 ps, 1.9%; branch 10 at q = (2/5, 0, 1/3), ×6, 77 cm⁻¹, 3.0 km/s, 0.72 ps, 0.8%; branch 1 at q = (1/5, 0, 1/3), ×6, 38 cm⁻¹, 3.6 km/s, 0.28 ps, 0.6%. The modes nearest Γ also stand for the longer waves that the mesh misses, so their shares, and those of the lowest frequencies, depend on the mesh. The four-phonon rates are sampled at random, so the lifetime and share of a mode that is scattered mostly that way can be far off.", "It would be 15% higher without four-phonon scattering, the same with one isotope of each element, and the same by relaxation times. Tunnelling between modes gives 79% of it, or 0.75 W/(m K), which is left out of the shares of the heat above. Our own correction for the longest sound waves, which phono3py's mesh samples poorly, gives 2% of the conductivity. In grains of 100 nm, whose walls scatter every phonon, it is 0.95 W/(m K), or 100% as much. That includes 0.75 W/(m K) of tunnelling, which was calculated again with the walls' scattering added to the modes' widths. Of the heat in those grains, tunnelling aside, half is carried below 150 cm⁻¹ and nine tenths below 509, and the lowest three branches carry 19%. With tunnelling, the conductivity within such a grain is 0.98 W/(m K) along a, 0.98 along b and 0.89 along c. Tunnelling isn't calculated again for the mean values without four-phonon scattering and with one isotope of each element, but is held at 0.75 W/(m K).", "By the fitted force constants, the lowest optical mode at Γ is 41 cm⁻¹, with 73% of its kinetic energy on O (66% on O1) and 16% on Na (16% on Na2); and the lowest mode of the waves that double the cell, at q = (1/2, 0, 1/2), is 47 cm⁻¹, with 82% of its kinetic energy on O (73% on O1). A mode can be low because its atoms are heavy, so these shares needn't show which atom is held most loosely.", "At 300 K its phonons are strongly damped. Heat then also shifts their frequencies, which is left out, and can change the value by a third or more. The widths and the four-phonon share may be too high, and the conductivity too low, since the crystal has stiff bonds, with phonons up to 1102 cm⁻¹, and where such bonds swing, as in a molecular ion, this method can overstate four-phonon scattering.", "A separate calculation of its harmonic spectrum, by frozen waves, found no imaginary mode at its own wavevectors.", "The remaining notes are on the crystal's structure and ground state.", "The crystal's relaxation began in space group R3c with 42 atoms in the primitive cell, and ended within 0.03 Å of the higher symmetry of space group R-3c."]}, "run_times": {"this_property": ["Drawing of randomly displaced supercells: 3 s on 4 vCPUs (AMD EPYC).", "r²SCAN single point, 38 runs: from 6 s (126 atoms, 2 k-points) to 72 s (210 atoms, 4 k-points) on 16 vCPUs, summing to 19 min.", "r²SCAN DFPT permittivity and Born charges with their ground state (42 atoms, 3×3×3 k-mesh, further k-points of its own for the field's response): 26 s on 16 vCPUs (Intel Xeon).", "phono3py and FourPhonon, phonon Boltzmann transport with three-phonon scattering and randomly sampled four-phonon processes, after a fit of force constants to given forces (42 atoms, 225 three-phonon q-points): 8.0 min on 16 vCPUs (Intel Xeon).", "Together these used 7.3 vCPU-hours."]}}